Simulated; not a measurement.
{"formula": "YPt7Si2", "space_group": "I4/mmm", "property": "Bader charges", "method": {"name": "r²SCAN, with Bader's analysis of the density", "program": "our DFT code", "known_error": "In our tests on over 100 crystals, our DFT code's and VASP's mean charges of an element differed by 0.01 e in the median, and by about 0.3 e at most, in perchlorates, where our DFT code's match a calculation with all the electrons."}, "notes": ["Sites are numbered by element in the order of the structure's list, and are given only where an element's atoms differ by 0.05 e or more.", "A Bader charge is not an oxidation state: in a salt it's usually smaller, and in an alloy it also counts how the atoms share the space.", "Our own script averages the atoms' charges, and gives any maximum of the density on a bond between two like atoms of a non-metal or metalloid to those atoms.", "Electrons between the atoms, as in an electride, count as an atom's unless the density has a maximum there.", "The values leave out spin–orbit coupling."], "structure": {"cell": {"a": 4.011, "c": 20.089}, "sites": [["Y", "2a", 0, 0, 0], ["Pt", "2b", 0, 0, 0.5], ["Pt", "4d", 0, 0.5, 0.25], ["Pt", "8g", 0, 0.5, 0.1074], ["Si", "4e", 0, 0, 0.3238]], "relaxed_in": "r²SCAN", "starting_structure": "a calculated one from the Alexandria database"}, "values": {"mean_charges_e": {"Y": 1.81, "Pt": -0.72, "Si": 1.61}, "charges_of_unlike_sites_e": {"Pt1": -0.68, "Pt2": -0.68, "Pt3": -0.74}, "mean_basin_volumes_Å3": {"Y": 12.1, "Pt": 19.2, "Si": 7.6}}, "ground_state": {"method": "r²SCAN", "program": "our DFT code", "energy_above_hull_meV_per_atom": 0, "magnetic_order": "none"}, "run_times": {"this_property": ["Our DFT code, r²SCAN single point with Bader charges (10 atoms, 576 k-points): 45 s on 4 vCPUs (AMD EPYC)."]}}